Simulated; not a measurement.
{"material": "amorphous SiO₂/largely crystalline HfO₂ with an oxide layer of W, at 10.9×10¹⁴ cations/cm²", "family": "thinner and thicker dipole layers between amorphous silica and largely crystalline hafnia", "design": {"dopant": "W", "codopant": null, "share": 50, "cations": 12}, "added_cations_1e14_per_cm2": {"W": 10.88}, "method": "Learned potentials made this structure. NEP89 quenched the two films, and PET-MAD relaxed them, and then, with every mass set to 25 u, melted the middle of the stack at 5000 K, held it at 3200 K for 4.5 ps, cooled it to 1400 K in 9 ps and then to 100 K, and relaxed it. r²SCAN at 500 eV (PAW, Γ point, dipole correction) then relaxed it for up to 12 steps, towards 0.12 eV/Å. Atoms tagged 0 stayed where the potentials put them, and those tagged 2 moved as one body. The undoped stacks' and crystalline oxides' values were calculated beforehand in the DFT code, with the same PAW files. A threshold shift is the vacuum step of a blank, which is the same stack with a layer of HfO₂, less this stack's. Each film's order is measured by the strongest Bragg peak of its outermost 12 cations, which is 1 in a perfect crystal. With only that many atoms, even a glass has a sizeable peak by chance. They are mostly atoms that are held during the melt, so either film can be less ordered nearer the layer. A cell counts only if a chain of bonds to oxygen joins the silica to the hafnia. By our own rule, a bond is within 1.25 times the sum of two covalent radii, or 3.1 Å for Ag, Cd, Hg, Tl, Pb, Bi and Po. This test wasn't applied to the blank's cells, or to those of the check against measurements. The blank's layer has as many cations as this one. What HSE06 adds to the blank is taken from a blank with eight.", "check_against_measurements": "At this dose the method failed its check. With La, Al and Y, mean shifts from the blank were 0.37 V off, where predicting no shift gives 0.29, though the three came out in the measured order. From the stack with no layer, which wasn't the check's zero, they were 0.20 V off. The measured values were interpolated or scaled from other doses, and the other elements and quantities are unchecked at this one. No measured shift was compared for W.", "limits": "There is no silicon channel, gate metal or fixed charge, and the layer was put at the interface by hand. The potentials have no explicit long-range electrostatics. PET-MAD's energies favour large dipoles more than r²SCAN's do, so it probably exaggerates differences between layers. The slab's free faces can set its gap. The melt's height is fixed by an assumed volume for each oxide, which the added thickness mostly repeats.", "zero_of_the_shifts": "The blank only adds HfO₂ to HfO₂, which should shift nothing, yet its vacuum step lies 0.41 ± 0.05 V from that of the stack with no layer, for an unknown cause. So the zero of these shifts is unsure by about that much, and those from the blank were mostly more negative than the measured ones. This layer's mean shift is negative from the blank and positive from the stack with no layer, so the calculation doesn't show which way it moves a threshold.", "threshold_shift_of_all_cells_V": {"mean": -0.392, "standard_error": 0.086, "cells": 108, "mean_from_the_stack_with_no_layer": 0.01}, "r2SCAN": {"vacuum_step_hafnia_less_silica_eV": -2.203, "slab_gap_eV": 2.657, "highest_filled_state_shares": {"O": 0.95, "Si": 0.04, "Hf": 0.0, "W": 0.01}, "lowest_empty_state_shares": {"O": 0.38, "Si": 0.0, "Hf": 0.06, "W": 0.56}, "threshold_shift_V": 0.639, "largest_force_left_eV_per_angstrom": 0.168, "dopants": {"W": {"effective_coordination_number": 4.62, "oxygen_bond_angstrom": 1.841, "share_of_its_oxygens_on_Si": 0.19, "share_of_its_oxygens_on_Hf": 0.55}}, "strongest_Bragg_peak_of_the_outermost": {"Hf": 1.0, "Si": 0.55}, "fewest_bonds_to_cut_to_part_the_films": 6, "Si_O_Si_bridges": 44, "oxygens_on_one_Si": 10, "O_O_bonds": 0}, "structure_from_the_learned_potentials": {"cell_angstrom": [10.5, 10.5, 33.0], "elements": "O O O O O O Si O O O O O Si Si O O Si O O Si O O Si Si O O O Si O Si Si O O O O O Si O O O Si O O Si Si Si O Si Si Si Si Si O O Si Si O O O O O Si O O Si O O O O O O O Hf O Hf Hf O Hf Hf Hf O Hf O O O O O O O Hf Hf O Hf Hf O O O O Hf O O O Hf O O O O Hf O O O O O Hf O O O Hf Hf Hf O Hf O O O Hf Hf O O O O O O O O O O Hf Hf O O O Hf O O O O O O W O W O O W O O O O O W O O O O O O W O W O O O O O O O O O W O O O W W O O O W O W W", "tags": "110111010000111101000011111101010110011010100010111110011111100110000001211121212222122121212111212211212112111221112111122221221122122221211122111111111111111111111111111111111111111111111111", "positions_angstrom": [[0.196, 1.735, 12.666], [2.221, 8.302, 11.819], [5.738, 10.232, 6.37], [4.854, 4.191, 13.315], [7.856, 8.733, 17.665], [3.148, 6.076, 13.528], [6.43, 6.566, 7.598], [8.574, 1.348, 11.41], [1.25, 0.537, 7.483], [0.655, 1.933, 5.362], [3.642, 8.702, 6.808], [6.142, 5.999, 9.119], [4.997, 0.874, 11.462], [5.022, 6.589, 10.147], [10.059, 1.313, 9.14], [5.5, 7.747, 11.185], [0.728, 7.141, 7.999], [2.205, 1.735, 9.562], [9.621, 7.134, 5.452], [8.644, 1.46, 8.337], [10.139, 5.967, 7.756], [3.02, 0.403, 5.69], [5.198, 3.856, 11.781], [9.803, 0.474, 12.03], [5.582, 10.289, 12.511], [6.208, 1.103, 10.428], [9.108, 7.112, 13.141], [0.435, 3.11, 13.552], [0.461, 9.756, 5.257], [5.511, 8.652, 12.569], [0.999, 1.764, 8.519], [4.646, 5.168, 10.93], [2.16, 6.698, 7.346], [0.768, 7.468, 9.648], [6.773, 3.487, 11.45], [4.944, 6.432, 6.883], [1.363, 0.512, 5.866], [7.85, 2.579, 9.194], [9.082, 9.91, 13.042], [7.773, 0.113, 8.111], [3.024, 0.308, 9.47], [8.379, 9.39, 5.94], [0.292, 1.492, 18.093], [7.14, 9.61, 6.997], [4.124, 10.233, 6.747], [3.674, 7.267, 7.518], [3.795, 0.061, 10.824], [10.28, 2.947, 6.347], [10.318, 6.166, 13.659], [8.456, 8.526, 13.637], [1.264, 8.756, 10.577], [7.385, 2.173, 10.684], [10.212, 2.852, 14.974], [0.056, 8.493, 7.403], [9.87, 8.713, 5.95], [2.605, 7.726, 13.361], [0.198, 9.916, 11.133], [10.16, 6.004, 15.297], [4.448, 2.399, 11.683], [0.376, 3.558, 17.173], [1.064, 7.137, 13.554], [9.252, 5.818, 6.4], [8.962, 2.128, 6.885], [4.788, 5.045, 15.672], [0.029, 2.052, 16.418], [9.746, 4.379, 5.756], [3.961, 7.389, 9.114], [6.796, 8.162, 7.661], [7.65, 5.815, 6.805], [4.055, 0.388, 8.241], [0.745, 3.134, 7.663], [2.065, 9.535, 9.401], [5.176, 6.617, 26.213], [7.003, 9.865, 22.466], [8.522, 0.612, 21.842], [5.19, 0.437, 22.399], [5.175, 2.733, 27.686], [8.361, 7.09, 18.857], [3.425, 4.029, 27.316], [1.831, 0.352, 22.333], [1.676, 2.734, 27.689], [6.926, 9.28, 27.314], [10.426, 0.25, 25.928], [6.925, 2.779, 25.732], [1.365, 6.044, 20.415], [5.178, 7.985, 27.684], [5.175, 10.426, 27.738], [3.497, 1.673, 22.144], [3.423, 2.778, 25.731], [1.613, 5.769, 22.47], [3.425, 9.28, 27.314], [1.377, 8.614, 21.155], [6.923, 4.029, 27.316], [0.003, 2.992, 23.582], [8.544, 9.052, 24.085], [6.578, 7.378, 22.174], [3.425, 0.251, 25.924], [8.769, 1.664, 23.78], [8.673, 6.616, 26.214], [10.429, 8.03, 25.728], [10.293, 4.55, 22.086], [6.819, 1.866, 22.008], [10.426, 9.277, 27.315], [1.671, 7.007, 24.107], [3.426, 5.502, 25.927], [3.946, 10.486, 16.12], [5.209, 1.668, 24.087], [1.675, 6.615, 26.212], [7.963, 10.006, 20.128], [8.758, 4.168, 23.858], [1.809, 3.32, 19.651], [8.676, 7.984, 27.685], [8.675, 10.426, 27.743], [6.954, 3.087, 23.588], [9.235, 0.976, 16.294], [1.762, 9.508, 23.91], [10.426, 2.777, 25.734], [4.883, 6.873, 18.68], [10.494, 8.568, 23.686], [3.392, 3.022, 23.593], [4.937, 8.966, 17.971], [5.176, 1.366, 26.213], [3.426, 8.029, 25.729], [1.675, 5.175, 27.739], [5.175, 5.175, 27.741], [5.19, 5.746, 22.36], [1.675, 1.366, 26.216], [8.677, 2.735, 27.689], [8.212, 6.648, 23.951], [3.244, 4.368, 21.808], [8.672, 5.175, 27.742], [6.924, 5.502, 25.926], [1.689, 4.235, 23.823], [6.929, 8.03, 25.728], [1.675, 7.984, 27.683], [6.928, 0.254, 25.926], [1.676, 10.425, 27.741], [3.447, 8.31, 23.665], [10.424, 4.029, 27.318], [1.686, 1.637, 24.096], [5.272, 6.941, 24.139], [7.073, 4.738, 22.234], [8.677, 1.367, 26.217], [10.423, 5.502, 25.928], [8.533, 6.134, 20.692], [2.085, 3.277, 13.727], [3.708, 5.027, 18.341], [3.957, 2.727, 15.359], [10.432, 4.629, 13.063], [8.78, 5.61, 22.43], [3.424, 6.825, 22.322], [3.302, 8.743, 16.653], [6.675, 6.034, 17.782], [1.36, 6.391, 17.817], [0.618, 1.887, 19.83], [6.891, 8.308, 13.342], [6.5, 7.853, 19.604], [4.984, 5.519, 20.343], [0.766, 2.166, 21.87], [9.359, 1.798, 20.346], [0.367, 5.347, 16.829], [5.278, 9.394, 23.987], [4.595, 2.774, 19.678], [5.383, 0.054, 20.282], [2.478, 8.483, 15.038], [6.97, 3.302, 16.663], [7.559, 5.43, 15.007], [3.384, 4.575, 14.488], [8.715, 8.786, 15.253], [6.53, 4.909, 16.268], [1.391, 1.244, 15.874], [10.249, 10.199, 22.416], [6.892, 0.472, 17.824], [5.106, 4.172, 23.66], [9.33, 5.674, 17.76], [3.581, 9.695, 22.183], [3.044, 0.642, 13.515], [2.006, 8.94, 17.825], [10.243, 6.951, 22.52], [6.457, 9.761, 19.121], [6.712, 0.007, 15.273], [1.581, 0.465, 20.188], [2.082, 4.979, 15.704], [1.444, 7.686, 19.675], [7.976, 10.145, 16.34], [3.283, 7.633, 19.562], [4.194, 8.253, 13.387], [10.16, 7.938, 19.13], [3.584, 4.112, 19.865], [3.941, 7.094, 16.796], [3.056, 1.226, 15.115], [6.871, 8.348, 23.672]]}, "structure_after_r2SCAN": {"cell_angstrom": [10.5, 10.5, 33.0], "elements": "O O O O O O Si O O O O O Si Si O O Si O O Si O O Si Si O O O Si O Si Si O O O O O Si O O O Si O O Si Si Si O Si Si Si Si Si O O Si Si O O O O O Si O O Si O O O O O O O Hf O Hf Hf O Hf Hf Hf O Hf O O O O O O O Hf Hf O Hf Hf O O O O Hf O O O Hf O O O O Hf O O O O O Hf O O O Hf Hf Hf O Hf O O O Hf Hf O O O O O O O O O O Hf Hf O O O Hf O O O O O O W O W O O W O O O O O W O O O O O O W O W O O O O O O O O O W O O O W W O O O W O W W", "tags": "110111010000111101000011111101010110011010100010111110011111100110000001211121212222122121212111212211212112111221112111122221221122122221211122111111111111111111111111111111111111111111111111", "positions_angstrom": [[0.024, 1.494, 12.837], [2.184, 8.275, 11.812], [5.738, 10.232, 6.37], [4.643, 4.1, 13.27], [7.609, 8.301, 17.589], [2.957, 5.892, 13.919], [6.43, 6.566, 7.598], [8.526, 1.251, 11.425], [1.25, 0.537, 7.483], [0.655, 1.933, 5.362], [3.642, 8.702, 6.808], [6.142, 5.999, 9.119], [4.931, 0.738, 11.488], [4.986, 6.526, 10.132], [10.056, 1.33, 9.145], [5.427, 7.657, 11.209], [0.728, 7.141, 7.999], [2.202, 1.708, 9.565], [9.621, 7.134, 5.452], [8.644, 1.46, 8.337], [10.139, 5.967, 7.756], [3.02, 0.403, 5.69], [5.085, 3.751, 11.76], [9.674, 0.295, 12.063], [5.37, 10.145, 12.611], [6.192, 0.938, 10.515], [8.951, 6.917, 13.202], [0.236, 2.946, 13.551], [0.461, 9.756, 5.257], [5.354, 8.495, 12.621], [0.999, 1.764, 8.519], [4.597, 5.08, 10.88], [2.16, 6.698, 7.346], [0.749, 7.421, 9.644], [6.668, 3.368, 11.482], [4.944, 6.432, 6.883], [1.363, 0.512, 5.866], [7.787, 2.507, 9.232], [8.915, 9.701, 13.013], [7.773, 0.113, 8.111], [2.989, 0.265, 9.445], [8.379, 9.39, 5.94], [0.205, 0.946, 18.012], [7.14, 9.61, 6.997], [4.124, 10.233, 6.747], [3.674, 7.267, 7.518], [3.768, -0.056, 10.778], [10.28, 2.947, 6.347], [10.167, 5.899, 13.526], [8.307, 8.335, 13.652], [1.217, 8.706, 10.571], [7.323, 2.068, 10.714], [10.164, 2.804, 15.083], [0.056, 8.493, 7.403], [9.87, 8.713, 5.95], [2.429, 7.474, 13.273], [0.101, 9.802, 11.148], [10.302, 5.802, 15.179], [4.371, 2.266, 11.678], [-0.039, 3.154, 17.392], [0.962, 6.658, 13.007], [9.252, 5.818, 6.4], [8.962, 2.128, 6.885], [4.659, 4.457, 15.771], [-0.142, 1.755, 16.442], [9.746, 4.379, 5.756], [3.961, 7.389, 9.114], [6.796, 8.162, 7.661], [7.65, 5.815, 6.805], [4.055, 0.388, 8.241], [0.745, 3.134, 7.663], [1.984, 9.524, 9.396], [4.867, 5.906, 26.137], [6.71, 9.164, 22.422], [8.215, -0.105, 21.729], [4.893, -0.277, 22.348], [4.866, 2.022, 27.611], [8.036, 6.635, 18.748], [3.116, 3.318, 27.241], [1.534, -0.334, 22.313], [1.367, 2.023, 27.613], [6.618, 8.569, 27.238], [10.117, -0.461, 25.852], [6.616, 2.068, 25.656], [1.109, 5.244, 20.35], [4.869, 7.274, 27.608], [4.866, 9.714, 27.663], [3.202, 0.976, 22.089], [3.115, 2.067, 25.656], [1.307, 5.061, 22.436], [3.117, 8.568, 27.238], [1.023, 7.677, 21.397], [6.614, 3.318, 27.24], [-0.33, 2.287, 23.504], [8.268, 8.261, 23.986], [6.203, 6.711, 22.062], [3.117, -0.46, 25.849], [8.474, 0.957, 23.708], [8.365, 5.904, 26.138], [10.12, 7.319, 25.652], [9.93, 3.8, 21.96], [6.54, 1.153, 21.939], [10.117, 8.566, 27.24], [1.379, 6.322, 24.045], [3.118, 4.791, 25.851], [3.804, 10.015, 15.906], [4.913, 0.963, 24.015], [1.366, 5.904, 26.136], [7.647, 9.288, 20.079], [8.432, 3.466, 23.786], [1.641, 2.568, 19.661], [8.367, 7.273, 27.609], [8.366, 9.715, 27.668], [6.649, 2.384, 23.508], [9.025, 0.752, 16.254], [1.474, 8.835, 23.895], [10.118, 2.066, 25.658], [4.51, 6.338, 18.563], [10.233, 7.859, 23.58], [3.098, 2.334, 23.521], [4.692, 8.466, 17.856], [4.868, 0.655, 26.138], [3.118, 7.318, 25.654], [1.366, 4.464, 27.664], [4.866, 4.464, 27.665], [4.871, 5.038, 22.292], [1.367, 0.654, 26.14], [8.368, 2.024, 27.613], [7.783, 5.892, 23.818], [3.026, 3.684, 21.761], [8.363, 4.464, 27.667], [6.615, 4.79, 25.851], [1.374, 3.541, 23.747], [6.62, 7.319, 25.653], [1.366, 7.273, 27.607], [6.619, -0.458, 25.85], [1.368, 9.714, 27.666], [3.141, 7.609, 23.596], [10.116, 3.318, 27.242], [1.377, 0.957, 24.029], [4.954, 6.225, 24.062], [6.737, 3.998, 22.087], [8.369, 0.656, 26.141], [10.114, 4.791, 25.853], [8.233, 5.543, 20.609], [1.864, 3.259, 13.533], [3.356, 4.485, 18.287], [3.774, 2.261, 15.032], [10.05, 4.342, 12.999], [8.436, 4.888, 22.298], [3.108, 6.11, 22.277], [3.04, 8.316, 16.422], [6.374, 5.559, 17.753], [1.029, 5.916, 17.813], [0.387, 1.154, 19.787], [6.731, 8.154, 13.409], [6.143, 7.298, 19.498], [4.608, 5.016, 20.262], [0.486, 1.477, 21.802], [9.12, 1.035, 20.217], [0.134, 4.885, 16.727], [4.977, 8.678, 23.937], [4.441, 2.273, 19.552], [5.075, -0.536, 20.23], [2.084, 8.16, 14.84], [6.99, 2.856, 16.616], [7.411, 5.053, 14.964], [3.198, 4.243, 14.528], [8.603, 8.586, 15.266], [6.437, 4.432, 16.23], [1.216, 1.0, 15.8], [9.952, 9.507, 22.36], [6.675, 0.034, 17.87], [4.818, 3.47, 23.625], [9.004, 5.357, 17.484], [3.269, 8.997, 22.118], [2.63, 0.275, 13.381], [1.776, 8.676, 17.509], [9.914, 6.131, 22.584], [6.117, 9.201, 19.017], [6.56, -0.248, 15.293], [1.228, -0.354, 20.168], [1.926, 4.338, 15.87], [1.09, 6.941, 19.781], [7.796, 9.872, 16.369], [2.846, 7.19, 19.406], [4.061, 7.96, 13.411], [9.91, 7.386, 19.17], [3.311, 3.508, 19.782], [3.576, 6.63, 16.694], [2.834, 0.776, 14.986], [6.566, 7.619, 23.578]]}, "notes_on_the_results": {"note": "This is one small cell. Its step scatters from cell to cell by 0.6 to 1.2 V, depending on the layer, so only the mean of many is a prediction. A state's shares are as the DFT code divides it among the atoms, and another division would give other shares. In 25 of the 108 cells in the mean, cutting 3 bonds or fewer would part the two films. The other 83 have a mean shift of −0.36 ± 0.10 V."}, "run_times": ["melt and quench of 2 cells with the learned potential PET-MAD, 64 runs (192 atoms): 2,823 to 6,207 s each on 4 vCPUs (AMD EPYC, Intel Xeon).", "r²SCAN relaxation, 128 runs (192 atoms): 179 to 1,510 s each on 16 vCPUs (AMD EPYC, Intel Xeon).", "HSE06 single point, 4 runs (192 atoms): 663 to 1,367 s each on 16 vCPUs (AMD EPYC, Intel Xeon)."]}